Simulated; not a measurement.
{"formula": "Ca2Zn4Al3", "space_group": "Cmce", "property": "plasma frequency and Fermi velocity", "method": {"name": "r²SCAN", "program": "The DFT code and BoltzTraP2 26.3.1", "known_error": "In our tests on 28 metals, its plasma frequencies missed the measured ones by 13% in the median and were mostly too high, most of all in the magnets Fe and FeSn, at 1.7 and 2.6 times the measured."}, "notes": ["BoltzTraP2 interpolated the bands from 13860 irreducible k-points. The sums over the Fermi surface are at 300 K, without spin–orbit coupling. The plasma frequency is Drude's, unscreened. All electrons are taken to have one mean free path λ, which isn't calculated. Correlations that make electrons heavier are left out."], "values": {"plasma_frequency_eV": 4.22, "rms_fermi_velocity_1e5_m_per_s": 6.25, "resistivity_times_mean_free_path_1e-16_ohm_m2": 18.4, "lowest_plasma_frequency_eV": 3.3, "highest_plasma_frequency_eV": 4.86, "resistivity_times_mean_free_path_along_best_axis_1e-16_ohm_m2": 14.8, "resistivity_times_mean_free_path_along_worst_axis_1e-16_ohm_m2": 28.4}, "structure": {"cell": {"a": 5.719, "b": 15.813, "c": 7.562}, "sites": [["Ca", "8f", 0, 0.101, 0.3953], ["Zn", "8e", 0.25, 0.4294, 0.25], ["Zn", "8f", 0, 0.17, 0.0101], ["Al", "4a", 0, 0, 0], ["Al", "8e", 0.25, 0.2646, 0.25]], "relaxed_in": "r²SCAN", "starting_structure": "a calculated one from the Alexandria database"}, "ground_state": {"method": "r²SCAN", "program": "dft", "energy_above_hull_meV_per_atom": 95, "magnetic_order": "none"}, "notes_on_the_results": {"notes": ["The plasma frequency is 4.86 eV along a, 4.34 along c and 3.30 along b, with a root mean square of 4.22. On their own k-mesh, these sums have 0.33 states per eV and atom at the Fermi level.", "The resistivity times λ is 14.8 × 10⁻¹⁶ Ω m² along a, 16.6 along c and 28.4 along b, with a harmonic mean of 18.4."]}, "run_times": {"this_property": ["r²SCAN single point with band energies, 22 runs (18 atoms, 144 k-points): from 14 s (bands at 50 k-points) to 2.3 min (bands at 1,656 k-points) on 16 vCPUs (Intel Xeon), summing to 22 min.", "BoltzTraP2, band interpolation and Boltzmann transport, 5 runs (18 atoms): from 2 s (6 bands, 50 irreducible k-points) to 18 s (7 bands, 1,881 irreducible k-points) on 4 vCPUs (AMD EPYC), summing to 32 s.", "BoltzTraP2, band interpolation and Boltzmann transport, 2 runs (18 atoms, 7 bands): 80 s (4,966 irreducible k-points) and 12 min (13,860 irreducible k-points) on 32 vCPUs (Intel Xeon).", "Together these used 13 vCPU-hours."]}}